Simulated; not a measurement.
{"formula": "Au4In3Sb", "space_group": "Pmm2", "property": "Bader charges", "method": {"name": "r²SCAN, with Bader's analysis of the density", "program": "our DFT code", "known_error": "In our tests on over 100 crystals, our DFT code's and VASP's mean charges of an element differed by 0.01 e in the median, and by about 0.3 e at most, in perchlorates, where our DFT code's match a calculation with all the electrons."}, "notes": ["Sites are numbered by element in the order of the structure's list, and are given only where an element's atoms differ by 0.05 e or more.", "A Bader charge is not an oxidation state: in a salt it's usually smaller, and in an alloy it also counts how the atoms share the space.", "Our own script averages the atoms' charges, and gives any maximum of the density on a bond between two like atoms of a non-metal or metalloid to those atoms.", "Electrons between the atoms, as in an electride, count as an atom's unless the density has a maximum there.", "The values leave out spin–orbit coupling."], "structure": {"cell": {"a": 3.937, "b": 4.075, "c": 10.745}, "sites": [["Au", "1a", 0, 0, 0], ["Au", "1b", 0, 0.5, 0.1967], ["Au", "1c", 0.5, 0, 0.5089], ["Au", "1d", 0.5, 0.5, 0.6971], ["In", "1a", 0, 0, 0.7376], ["In", "1b", 0, 0.5, 0.457], ["In", "1c", 0.5, 0, 0.248], ["Sb", "1d", 0.5, 0.5, 0.9562]], "relaxed_in": "r²SCAN", "starting_structure": "a calculated one, made by putting other elements into a structure from the Materials Project or the Crystallography Open Database and relaxing it with the learned potential PET-OMat"}, "values": {"mean_charges_e": {"Au": -0.7, "In": 0.77, "Sb": 0.5}, "charges_of_unlike_sites_e": {"Au1": -0.61, "Au2": -0.71, "Au3": -0.78, "Au4": -0.7}, "mean_basin_volumes_Å3": {"Au": 23.3, "In": 18.9, "Sb": 22.3}}, "ground_state": {"method": "r²SCAN", "program": "our DFT code", "energy_above_hull_meV_per_atom": 34, "magnetic_order": "none"}, "run_times": {"this_property": ["Our DFT code, r²SCAN single point with Bader charges (8 atoms, 528 k-points): 52 s on 4 vCPUs (AMD EPYC)."]}}